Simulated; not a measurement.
{"formula": "K2LiNiBr6", "space_group": "R-3m", "property": "orbital make-up of the electronic states", "method": {"name": "r²SCAN+U+rVV10 (U = 2.4 eV on Ni), with Löwdin's projections of the states", "program": "our DFT code", "known_error": "In our tests on eleven compounds of Cr to Ni, VASP's U, which acts on other orbitals than our DFT code's, gave the d states 1 to 9 points more of the valence edge, in one made the lowest empty state another band's, and moved the d states' centre up by up to 0.4 eV and the anion's p down by up to 0.6 in the five where those were compared, while another choice of orbitals often changes a share by 10 to 60% of itself."}, "notes": ["Our DFT code projects the states on free atoms' orbitals, made orthogonal by Löwdin's method, and our own script averages over energy, so counts and shares are approximate.", "A shell's centre is the mean energy of the middle 80% of its filled states, over all its element's atoms, and its marks are the means around their 10% and 90% points. Its count includes its share of the bonds, so a formally empty shell has one too.", "Energies are from the Fermi level, and states are counted down to −12 eV, or −17 for K 3p and Br 4p. A shell may have gaps between its marks, so its centre is a mean and needn't be a level. Weight in a distant band can pull a mark far out, and the centre too.", "The U lowers the filled states of the shell that it acts on and raises the empty ones, so these figures depend on its size.", "Densities of states are of both spins, and are converged to about 5%, except beside narrow peaks and in dips. Those at the Fermi level are averaged over about 0.1 eV, so beside a steep edge they take in its tail.", "The empty d shell of K isn't projected on, though those of Ca, Sr and Ba are. So the other atoms' figures take in part of that weight, and can read up to about a fifth higher than they would beside one of those three.", "The rest of the states lies in shells that aren't named, such as most elements' outer s, or in no orbital, as between the atoms. Most metals' empty p shells aren't projected on, so their neighbours' counts and shares take in part of that weight.", "These states are calculated without spin–orbit coupling, which would split Br 4p.", "The remaining notes are on the crystal's structure and ground state.", "r²SCAN+U+rVV10 can choose the wrong magnetic order, or give one to a crystal that really has none."], "caution": "The crystal's structure or ground state is in some doubt; see the notes after the results.", "values": {"filled_shells": {"K 3p": {"electrons_per_atom": 6.0, "centre_eV": -12.41, "lower_mark_eV": -12.5, "upper_mark_eV": -12.4}, "Ni 3d": {"electrons_per_atom": 8.3, "centre_eV": -3.51, "lower_mark_eV": -5.0, "upper_mark_eV": -1.6}, "Br 4p": {"electrons_per_atom": 5.5, "centre_eV": -1.62, "lower_mark_eV": -3.5, "upper_mark_eV": -0.4}}, "states_at_the_fermi_level_per_eV_per_atom": 0.28, "mean_states_per_eV_per_atom_in_ranges_from_the_fermi_level": {"−1.5 to 0 eV": 1.15, "−0.3 to 0 eV": 0.87, "0 to 0.3 eV": 0.32, "0 to 1.5 eV": 0.067}, "shares_at_the_fermi_level_percent": {"Br 4p": 94, "Ni 3d": 5, "the rest": 1}, "states_at_the_fermi_level_per_eV_per_atom_of_its_element": {"Ni 3d": 0.15, "Br 4p": 0.43}}, "structure": {"cell": {"a": 7.106, "c": 37.397}, "sites": [["K", "6c", 0, 0, 0.1237], ["K", "6c", 0, 0, 0.2984], ["Li", "6c", 0, 0, 0.4174], ["Ni", "3a", 0, 0, 0], ["Ni", "3b", 0, 0, 0.5], ["Br", "18h", 0.1638, 0.8362, 0.04], ["Br", "18h", 0.1656, 0.8344, 0.4615]], "relaxed_in": "r²SCAN+U+rVV10 (U = 2.4 eV on Ni)", "starting_structure": "a calculated one from the Alexandria database"}, "ground_state": {"method": "r²SCAN+U+rVV10", "program": "our DFT code", "energy_above_hull_meV_per_atom": 85, "magnetic_order": "ferrimagnetic", "kind_of_order_is_decided_in_this_method": false}, "notes_on_the_results": {"notes": ["Within 1.5 eV of the Fermi level the density of states, per eV and atom and averaged over about 0.1 eV, is highest (1.46) at −0.65 eV. It stays above half of that from −2.23 to −0.12 eV, which reaches beyond those 1.5 eV. Within 1.5 eV of the Fermi level it is lowest (0.000) at +1.15 eV.", "The remaining notes are on the crystal's structure and ground state.", "The magnetic order is undecided, since the lowest states are too close to rank with confidence.", "The electrons with a U may settle in several states, and this is the lowest that a search found in this cell.", "The crystal comes out as a metal with its U, which suits insulators: a U favours moments, and an order of charges or orbitals that would open a gap can be missed."]}, "run_times": {"this_property": ["Our DFT code, r²SCAN+U+rVV10 single point with density of states (20 atoms, 6×6×6 k-mesh, 11×11×11 k-mesh for the density of states, spin-polarised): 4.1 min on 16 vCPUs (Intel Xeon)."]}}